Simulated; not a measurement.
{"title": "Ligand exchange on a hydrogen-ended face, on Si(100)-(2×1), with one H on each dimer atom: Ti(OEt)₄ monomer binds at Si–H and loses OEt as EtOH", "sort": "ligand exchange on a hydrogen-ended face", "process": "Steps of this sort occur in a precursor's half-cycle of atomic layer deposition. These molecules and this surface are one of many combinations that were calculated for comparison, and need not be a working process.", "equation": "Si–H* + Ti(OEt)₄ → Si–Ti(OEt)₃* + EtOH", "notation": "A star marks what is bound to the surface. OEt is ethoxo. Ti(OEt)₄ arrives as a monomer. Such compounds can form dimers or chains, and the energies leave out what it takes to part those.", "surface": "Si(100)-(2×1), with one H on each dimer atom", "molecules": ["Ti(OEt)₄, tetraethoxotitanium", "EtOH, ethanol"], "series": [{"series": "on several surfaces: Ti(OEt)₄ monomer binds at X–H and loses OEt as EtOH", "what_changes": "the surface", "here": "Si(100)-(2×1), with one H on each dimer atom"}, {"series": "on Si(100)-(2×1), with one H on each dimer atom: M(OEt)₄ binds at Si–H and loses OEt as EtOH", "what_changes": "the central atom M", "here": "Ti (monomer)"}, {"series": "on Si(100)-(2×1), with one H on each dimer atom: TiL₄ binds at Si–H and loses L as HL", "what_changes": "the ligand L", "here": "OEt (monomer)"}], "method": {"slab": "The slab was cut from the bulk crystal, with 7 atomic layers and an H-capped back. The lowest 2 layers and their H are held. The cell has r²SCAN+rVV10's own lattice constants. This is the flat monohydride, whereas a wafer that was last cleaned in HF is rougher and richer in H. For this record DFT relaxed all but the 32 held atoms of the slab's 80 (Si₅₆H₂₄), in a periodic cell of 10.87 by 10.87 Å at 90° (1.18 nm²) that is 30 Å high. Any DFT that went into making the slab beforehand, as for its lattice constants, was done in our DFT code, another plane-wave PAW code.", "dft": "Plane-wave PAW DFT in VASP 6.6.1, with a cutoff of 500 eV, a 2×2 mesh of k-points shifted from Γ by 0.5 and 0.5 of a step, Gaussian smearing of 0.01 eV and a dipole correction. Each gas is one molecule in a box, at the same cutoff. The PAW datasets are VASP's C_GW_new, H_GW, O_GW_new, Si and Ti_sv_GW, whose projectors are applied in real space on slabs. Structures were converged on r²SCAN+rVV10's own forces, to 0.03 eV/Å unless a doubt says otherwise, by our optimiser, in which a learned potential only chooses the next point. Each energy is then a single point from a fresh start, with its total moment held at a whole number. Where a closed shell on a slab had orbitals that polarise easily, or a narrow gap, a start with opposed moments was tried too, and a triplet if that won, if the gap was narrow or, in r²SCAN+rVV10, if one atom had filled and empty levels close together. A molecule with a small gap was tried at other total moments. Other methods began from r²SCAN+rVV10's moments, and on a slab kept an open shell's total. The lowest state is given, and that search can miss a lower one. The values in HSE06-D3(BJ), rev-vdW-DF2 and RPBE are such single points on r²SCAN+rVV10's structures, and not those methods' own minima or saddles. RPBE has no dispersion term, so can put a state that dispersion binds, as it does a large adsorbed molecule, far too high. Short launches in RPBE start each run, seed its spins, and print the charges of r²SCAN+rVV10's orbitals, which they then hold still. Their energies and forces, of which VASP can warn, aren't used.", "search": "Paths were searched with the potential PET-MAD (PET-MAD-S 1.6, learned from r²SCAN without spin), with D3(BJ) added. From 2 choices of reacting atoms it relaxed 224 poses with the bonds half made, tried to climb from 32 of them to saddles, and drove the bonds from 20 other starts, and found 41 paths, repeats included. A second learned potential made 174 further searches for saddles and relaxed 200 poses of the adsorbed gas. 8 of the lowest paths were then tried in DFT. The record gives one that runs downhill from the gas if there is one, and otherwise the lowest, preferring those without side reactions. Each saddle has a negative curvature in DFT, and was followed down on both sides. A lower path, or another reaction altogether, may exist. Any barrier between the gas and the path's start wasn't searched for in DFT.", "clusters": "A value “on a cluster” is the slab's in HSE06-D3(BJ), plus the named method's less HSE06-D3(BJ)'s on C8H30O4Si4Ti, which is cut from each structure around the reacting atoms, with H on its 8 cut bonds. A gas is its own cluster. Those runs are PySCF's, all-electron and scalar-relativistic (X2C), with density fitting and no counterpoise correction. The functionals are in x2c-TZVPPall with added diffuse functions, and the VV10 and rVV10 terms are evaluated on densities that were converged without them. Whatever the cluster leaves out, such as most of a molecule's binding by dispersion, stays the hybrid's. As a test of the cut, the change from r²SCAN+rVV10 to HSE06-D3(BJ) in the barrier differs by 0.04 eV between cluster and slab, or 3% of that value. In six other cases, ωB97M-V's values on a cluster lay a mean 0.07 eV (6%) from its values on the whole slab in our DFT code, mostly binding more, and 0.19 eV (25%) for one adsorption.", "zero_point_terms": "They are harmonic, from the vibrations of 14 atoms at and around the reacting bonds, with all the others held. Each is for r²SCAN+rVV10's own states, and needn't suit a method whose value is between others. None is given for a value whose free molecule isn't wholly among those atoms. DFT's are from central differences of 0.03 Å, which soften the turning of an X–H, so that a free H₂'s or HF's reads up to about 200i cm⁻¹. "}, "known_errors": ["This sort of step hasn't been checked against measurements. Where 17 of our saddles' energies from the gas were set against experiments, mostly for small molecules on silicon and metals, r²SCAN+rVV10 was off by 0.38 eV on average (70% of their mean size), and too low in 16. On the same structures the error was 0.30 eV (55%) in rev-vdW-DF2, 0.28 eV (51%) in RPBE. These checks, and any counts of repeated searches, are from calculations in our DFT code, another code. On our DFT code's structures for 81 cases, VASP's barriers and energies differed from that code's by a mean 0.016 eV in r²SCAN+rVV10 (1.4% of their mean size), by 0.009 eV or less in HSE06-D3(BJ) and RPBE (under 1%), and by 0.031 eV in rev-vdW-DF2 (3%). In the 38 quickest of 64 cases that were repeated whole, r²SCAN+rVV10's values differed by a median 0.013 eV (1%). But three of those searches ended with another path or site, and had values up to fourfold, or 1.5 eV, apart.", "In 97 random steps of this kind, searched with one potential, a second search with twice the tries found a path more than 0.1 eV lower, or one with no barrier, in 16, where barriers averaged 0.9 eV. Three slower ones hadn't ended, and neither search can find a mechanism that wasn't among its routes.", "In our DFT code, a finer k-mesh moved barriers and reaction energies by under 0.01 eV on average (under 1%), and by 0.17 eV at most.", "Energies are electronic ones, extrapolated to no smearing, with no zero-point, thermal or entropy terms and no spin–orbit coupling. They hold for this slab and coverage, and the slab's size wasn't varied for this case."], "doubts": ["Some of these results are doubtful; see the notes after them."], "reacting_bonds": {"site_and_mechanism": "at a SiH bonded to three Si, with that group's own hydrogen", "bonds_to_form": ["H79–O92", "Ti81–Si55"], "bonds_to_break": ["Si55–H79"], "bonds_free_to_break_or_stay": ["Ti81–O92"]}, "outcome": "One saddle was found on the path. The path's largest rise is from the adsorbed complex to the products apart.", "values": [{"quantity": "barrier", "definition": "The energy of the saddle less that of the adsorbed complex. The path itself starts 0.11 eV above the latter, and no barrier between those two was calculated.", "eV": {"r²SCAN+rVV10": 1.22, "HSE06-D3(BJ)": 1.16, "rev-vdW-DF2": 1.17, "RPBE": 1.1, "ωB97M-V on a cluster": 1.39}, "agreement": "The slab's 3 methods with dispersion span 0.06 eV, or 5% of r²SCAN+rVV10's value.", "zero_point_term_to_add_eV": {"r²SCAN+rVV10": -0.05}}, {"quantity": "saddle's energy from the gas", "definition": "The energy of the saddle less that of the reactants apart. It's negative where the saddle lies below the gas's level.", "eV": {"r²SCAN+rVV10": 0.48, "HSE06-D3(BJ)": 0.29, "rev-vdW-DF2": 0.43, "RPBE": 1.7, "ωB97M-V on a cluster": 0.54}, "agreement": "The slab's 3 methods with dispersion agree on the sign, and span 0.19 eV, or 40% of r²SCAN+rVV10's value. RPBE, without dispersion, has the same sign as r²SCAN+rVV10."}, {"quantity": "reverse barrier", "definition": "The energy of the saddle less that of the path's end.", "eV": {"r²SCAN+rVV10": 0.55, "HSE06-D3(BJ)": 0.58, "rev-vdW-DF2": 0.49, "RPBE": 0.16, "ωB97M-V on a cluster": 0.73}, "agreement": "The slab's 3 methods with dispersion span 0.09 eV, or 16% of r²SCAN+rVV10's value.", "zero_point_term_to_add_eV": {"r²SCAN+rVV10": -0.15}}, {"quantity": "largest rise", "definition": "Each method's own largest rise from one state to a later one, between the reactants and the products, among the states that it calculated. In r²SCAN+rVV10 it's from the adsorbed complex to the products apart.", "eV": {"r²SCAN+rVV10": 1.3, "HSE06-D3(BJ)": 1.16, "rev-vdW-DF2": 1.22, "RPBE": 1.7, "ωB97M-V on a cluster": 1.39}, "agreement": "The slab's 3 methods with dispersion span 0.14 eV, or 11% of r²SCAN+rVV10's value."}, {"quantity": "adsorption energy", "definition": "The energy of the adsorbed complex less that of the reactants apart. It's negative where the gas binds, before it reacts. Only places near the reacting sites were searched.", "eV": {"r²SCAN+rVV10": -0.74, "HSE06-D3(BJ)": -0.87, "rev-vdW-DF2": -0.73, "RPBE": 0.61, "ωB97M-V on a cluster": -0.85}, "agreement": "The slab's 3 methods with dispersion agree on the sign, and span 0.14 eV, or 19% of r²SCAN+rVV10's value. RPBE, without dispersion, has the opposite sign to r²SCAN+rVV10."}, {"quantity": "reaction energy", "definition": "The energy of the products apart less that of the reactants apart. It's negative where the step releases energy. The surface after was relaxed from this path's end, and may not be in its lowest form.", "eV": {"r²SCAN+rVV10": 0.56, "HSE06-D3(BJ)": 0.24, "rev-vdW-DF2": 0.48, "RPBE": 1.11, "ωB97M-V on a cluster": 0.41}, "agreement": "The slab's 3 methods with dispersion agree on the sign, and span 0.32 eV, or 57% of r²SCAN+rVV10's value. RPBE, without dispersion, has the same sign as r²SCAN+rVV10."}, {"quantity": "reaction energy to the lowest product found", "definition": "The same equation's energy, to the lowest product of a separate search over sites and conformers, which a learned potential proposed and DFT relaxed. No path to that product was calculated. This case's series take this value. Its route or site, before it relaxed: at a SiH bonded to three Si, with that group's own hydrogen. In it Si55 is bonded to Si42, Si47, Si54 and Ti81; Ti81 is bonded to O100, O84, O108 and Si55. It's the lower of the two in r²SCAN+rVV10, but in RPBE the product of the plain reaction energy lies lower.", "eV": {"r²SCAN+rVV10": 0.47, "HSE06-D3(BJ)": 0.12, "rev-vdW-DF2": 0.39, "RPBE": 1.2}, "agreement": "The slab's 3 methods with dispersion agree on the sign, and span 0.35 eV, or 74% of r²SCAN+rVV10's value. RPBE, without dispersion, has the same sign as r²SCAN+rVV10."}, {"quantity": "reaction energy before anything leaves", "definition": "The energy of the path's end less that of the reactants apart.", "eV": {"r²SCAN+rVV10": -0.07, "HSE06-D3(BJ)": -0.29, "rev-vdW-DF2": -0.06, "RPBE": 1.54, "ωB97M-V on a cluster": -0.18}, "agreement": "The slab's 3 methods with dispersion agree on the sign, and span 0.23 eV. RPBE, without dispersion, has the opposite sign to r²SCAN+rVV10."}, {"quantity": "desorption energy of what leaves", "definition": "The energy of the products apart less that of the path's end. It includes the surface's relaxation afterwards, and no barrier to it was searched for.", "eV": {"r²SCAN+rVV10": 0.63, "HSE06-D3(BJ)": 0.53, "rev-vdW-DF2": 0.54, "RPBE": -0.43, "ωB97M-V on a cluster": 0.59}, "agreement": "The slab's 3 methods with dispersion agree on the sign, and span 0.10 eV, or 16% of r²SCAN+rVV10's value. RPBE, without dispersion, has the opposite sign to r²SCAN+rVV10."}], "rate_constants": {"about": "log₁₀ of rates in s⁻¹ over one saddle at one site, by harmonic transition-state theory. Each takes its method's energies, and r²SCAN+rVV10's quantum vibrations of the atoms that the zero-point terms cover, with those under 50 cm⁻¹ raised to that. The spread is that of the methods with dispersion. It isn't the whole error, since tunnelling, other paths, anharmonic motion and the other atoms' entropy are left out. None is given where a barrier is too low for the theory, or from a molecule that the method binds by under 3kT. They haven't been checked against measurements, and aren't rates of growth or etching.", "tables": [{"of": "From the adsorbed complex over the saddle. The molecule can desorb instead, so this doesn't rank gases by how readily they react.", "rates": [{"celsius": 100, "log10_per_second": {"r²SCAN+rVV10": -3.2, "HSE06-D3(BJ)": -2.3, "rev-vdW-DF2": -2.4, "RPBE": null, "ωB97M-V on a cluster": -5.4}, "spread_in_decades": 3.1}, {"celsius": 200, "log10_per_second": {"r²SCAN+rVV10": 0.2, "HSE06-D3(BJ)": 0.9, "rev-vdW-DF2": 0.8, "RPBE": null, "ωB97M-V on a cluster": -1.5}, "spread_in_decades": 2.4}, {"celsius": 300, "log10_per_second": {"r²SCAN+rVV10": 2.4, "HSE06-D3(BJ)": 3.0, "rev-vdW-DF2": 2.9, "RPBE": null, "ωB97M-V on a cluster": 1.0}, "spread_in_decades": 2.0}, {"celsius": 400, "log10_per_second": {"r²SCAN+rVV10": 4.0, "HSE06-D3(BJ)": 4.5, "rev-vdW-DF2": 4.4, "RPBE": null, "ωB97M-V on a cluster": 2.8}, "spread_in_decades": 1.7}]}, {"of": "Backwards from the path's end over the saddle. The molecule can desorb instead, so this doesn't rank gases by how readily they react.", "rates": [{"celsius": 100, "log10_per_second": {"r²SCAN+rVV10": 7.3, "HSE06-D3(BJ)": 6.9, "rev-vdW-DF2": 8.1, "RPBE": null, "ωB97M-V on a cluster": 4.9}, "spread_in_decades": 3.2}, {"celsius": 200, "log10_per_second": {"r²SCAN+rVV10": 8.5, "HSE06-D3(BJ)": 8.2, "rev-vdW-DF2": 9.1, "RPBE": null, "ωB97M-V on a cluster": 6.6}, "spread_in_decades": 2.5}, {"celsius": 300, "log10_per_second": {"r²SCAN+rVV10": 9.3, "HSE06-D3(BJ)": 9.0, "rev-vdW-DF2": 9.7, "RPBE": null, "ωB97M-V on a cluster": 7.7}, "spread_in_decades": 2.0}, {"celsius": 400, "log10_per_second": {"r²SCAN+rVV10": 9.8, "HSE06-D3(BJ)": 9.6, "rev-vdW-DF2": 10.2, "RPBE": null, "ωB97M-V on a cluster": 8.5}, "spread_in_decades": 1.7}]}]}, "notes": ["HSE06-D3(BJ)'s exact exchange is on VASP's coarser grid (PRECFOCK = Fast). "], "states": {"about": "All of these are r²SCAN+rVV10's, unless a key names another method. An atom's number is its place in the cell, and a bonded neighbour is any atom within about 1.3 times the sum of the covalent radii, which at a saddle can be a mere contact. Energies count from the surface before the step, with any arriving gas far away. An imaginary wavenumber is from DFT's curvature along a direction that the optimiser's model gave, so its size is roughly a lower limit. Stiff vibrations are the harmonic ones above 1300 cm⁻¹, of the atoms around the reacting bonds alone. A slab's gap and edges are those of the whole thin slab at its k-points, surface states and underside included, so they aren't the material's own. Those points omit Γ, so they can overstate even the slab's gap, and serve only to compare states. Where a molecule has no bound empty level, its LUMO is a state of its box. The dipole is the whole cell's, and is positive where its positive end is on top. Bader's charges are left out where their basins were doubtful, and on a slab with covalent bonds between like atoms, where their signs can mislead. Hirshfeld's are on another scale, and are usually several times smaller. ", "in_order": [{"state": "the surface before the step", "is": "a minimum", "lengths_Å": {"Si55–H79": 1.49}, "stiff_vibrations_per_cm": [2152, 2159], "bonded_neighbours_Å": {"Si55": "H79 1.49, Si47 2.35, Si42 2.36, Si54 2.41", "H79": "Si55 1.49"}, "hirshfeld_charges_e": {"Si55": 0.07, "H79": -0.07}, "gap_eV": {"r²SCAN+rVV10": 1.69, "HSE06-D3(BJ)": 2.12}, "band_edges_from_the_vacuum_eV": {"r²SCAN+rVV10": {"highest_filled": -5.26, "lowest_empty": -3.56}, "HSE06-D3(BJ)": {"highest_filled": -5.5, "lowest_empty": -3.38}}, "dipole_e_Å": 0.04}, {"state": "the arriving gas", "is": "a molecule of TiC₈H₂₀O₄", "lengths_Å": {"Ti81–O92": 1.81}, "stiff_vibrations_per_cm": [1369, 1494, 2973, 3011], "bonded_neighbours_Å": {"Ti81": "O100 1.80, O84 1.80, O108 1.81, O92 1.81", "O92": "C91 1.41, Ti81 1.81"}, "hirshfeld_charges_e": {"O92": -0.34}, "homo_lumo_gap_eV": {"r²SCAN+rVV10": 4.73, "HSE06-D3(BJ)": 6.0}}, {"state": "the adsorbed complex", "is": "a minimum off the path, the lowest that was found with the gas whole, which may lie at another site", "energy_eV": -0.74, "lengths_Å": {"Ti81–O92": 1.8, "Ti81–H79": 2.96, "Ti81–Si55": 4.11}, "stiff_vibrations_per_cm": [1368, 1486, 2183, 2201, 2960, 3007], "bonded_neighbours_Å": {"Si55": "H79 1.49, Si47 2.35, Si42 2.36, Si54 2.40", "H79": "Si55 1.49", "Ti81": "O108 1.78, O92 1.80, O100 1.81, O84 1.83", "O92": "C91 1.41, Ti81 1.80"}, "hirshfeld_charges_e": {"Si55": 0.08, "H79": -0.07, "O92": -0.33}, "gap_eV": {"r²SCAN+rVV10": 1.69, "HSE06-D3(BJ)": 2.12}, "dipole_e_Å": 0.15}, {"state": "the path's start", "is": "a minimum", "energy_eV": -0.63, "lengths_Å": {"H79–O92": 2.61, "Ti81–Si55": 4.05, "Si55–H79": 1.49, "Ti81–O92": 1.82}}, {"state": "the saddle", "is": "a saddle", "energy_eV": 0.48, "lengths_Å": {"H79–O92": 1.12, "Ti81–Si55": 3.44, "Si55–H79": 1.97, "Ti81–O92": 1.99}, "angles_deg": {"Si55–H79–O92": 169, "Ti81–O92–H79": 89, "H79–Si55–Ti81": 39, "O92–Ti81–Si55": 62}, "imaginary_wavenumber_per_cm": 321, "stiff_vibrations_per_cm": [1385, 1484, 1532, 2132, 3017, 3068], "bonded_neighbours_Å": {"Si55": "Si47 2.37, Si42 2.37, Si54 2.43", "H79": "O92 1.12", "Ti81": "O84 1.78, O100 1.78, O108 1.79, O92 1.99", "O92": "H79 1.12, C91 1.45, Ti81 1.99"}, "hirshfeld_charges_e": {"Si55": -0.08, "H79": 0.03, "O92": -0.22}, "gap_eV": {"r²SCAN+rVV10": 1.68, "HSE06-D3(BJ)": 2.11}, "dipole_e_Å": 0.99}, {"state": "the path's end", "is": "a minimum", "energy_eV": -0.07, "lengths_Å": {"H79–O92": 0.97, "Ti81–Si55": 2.68, "Si55–H79": 3.04, "Ti81–O92": 2.26}, "stiff_vibrations_per_cm": [1402, 1491, 2133, 3016, 3061, 3623], "bonded_neighbours_Å": {"Si55": "Si42 2.37, Si47 2.38, Si54 2.43, Ti81 2.68", "H79": "O92 0.97", "Ti81": "O100 1.77, O84 1.80, O108 1.82, O92 2.26, Si55 2.68", "O92": "H79 0.97, C91 1.46, Ti81 2.26"}, "hirshfeld_charges_e": {"Si55": -0.12, "H79": 0.12, "O92": -0.19}, "gap_eV": {"r²SCAN+rVV10": 1.69, "HSE06-D3(BJ)": 2.11}, "dipole_e_Å": 0.56}, {"state": "the surface after the step", "is": "a minimum", "lengths_Å": {"Ti81–Si55": 2.59}, "stiff_vibrations_per_cm": [2122], "bonded_neighbours_Å": {"Si55": "Si42 2.36, Si47 2.37, Si54 2.42, Ti81 2.59", "Ti81": "O100 1.78, O84 1.78, O108 1.79, Si55 2.59"}, "hirshfeld_charges_e": {"Si55": -0.13}, "gap_eV": {"r²SCAN+rVV10": 1.7, "HSE06-D3(BJ)": 2.13}, "band_edges_from_the_vacuum_eV": {"r²SCAN+rVV10": {"highest_filled": -4.34, "lowest_empty": -2.64}, "HSE06-D3(BJ)": {"highest_filled": -4.62, "lowest_empty": -2.49}}, "dipole_e_Å": 0.64}, {"state": "the leaving gas", "is": "a molecule of C₂H₆O", "lengths_Å": {"H79–O92": 0.96}, "stiff_vibrations_per_cm": [1428, 1511, 2965, 2997, 3808], "bonded_neighbours_Å": {"H79": "O92 0.96", "O92": "H79 0.96, C91 1.43"}, "hirshfeld_charges_e": {"H79": 0.16, "O92": -0.23}, "homo_lumo_gap_eV": {"r²SCAN+rVV10": 6.29, "HSE06-D3(BJ)": 6.94}}]}, "structures": {"about": "Positions in Å of the reacting groups and the atoms that hold them, with the vacuum along +z. The slab is periodic in its plane, so two bonded atoms may be printed a cell apart. The minima and saddles are r²SCAN+rVV10's.", "the path's start": "Si42 6.87 9.43 13.72; Si47 9.59 12.15 13.71; Si54 10.36 8.66 14.94; Si55 8.66 10.37 14.93; H79 8.28 10.78 16.30; Ti81 7.87 10.34 18.90; C82 8.81 6.61 19.12; C83 7.53 7.37 18.83; O84 7.82 8.65 18.28; H85 9.42 6.52 18.22; H86 9.40 7.12 19.89; H87 8.57 5.60 19.48; H88 6.91 6.83 18.11; H89 6.95 7.50 19.75; C90 4.28 11.92 18.75; C91 5.19 11.09 17.86; O92 6.54 11.34 18.16; H93 3.23 11.76 18.49; H94 4.51 12.98 18.64; H95 4.43 11.64 19.80; H96 4.96 10.02 17.97; H97 5.02 11.34 16.80; C98 11.44 9.82 18.97; C99 10.78 10.98 18.23; O100 9.46 11.18 18.65; H101 10.89 8.90 18.79; H102 11.46 10.02 20.04; H103 12.47 9.68 18.62; H104 11.34 11.91 18.40; H105 10.79 10.79 17.15; C106 7.62 12.42 21.65; C107 7.85 10.93 21.85; O108 7.57 10.20 20.67; H109 8.28 12.80 20.87; H110 7.82 12.97 22.57; H111 6.59 12.61 21.34; H112 8.89 10.74 22.15; H113 7.20 10.55 22.65", "the saddle": "Si42 6.92 9.46 13.74; Si47 9.56 12.11 13.75; Si54 10.30 8.70 14.95; Si55 8.60 10.42 15.11; H79 7.46 11.08 16.57; Ti81 8.21 10.20 18.53; C82 8.97 6.42 19.04; C83 7.73 7.23 18.77; O84 8.07 8.47 18.16; H85 9.53 6.26 18.12; H86 9.61 6.93 19.77; H87 8.70 5.44 19.45; H88 7.06 6.71 18.07; H89 7.17 7.43 19.69; C90 4.76 11.74 18.54; C91 5.49 11.02 17.44; O92 6.91 11.31 17.52; H93 3.69 11.56 18.45; H94 4.93 12.82 18.48; H95 5.09 11.39 19.52; H96 5.34 9.93 17.50; H97 5.15 11.35 16.45; C98 11.91 9.58 18.80; C99 11.20 10.74 18.14; O100 9.87 10.85 18.59; H101 11.39 8.64 18.59; H102 11.97 9.72 19.88; H103 12.93 9.50 18.40; H104 11.70 11.69 18.35; H105 11.18 10.62 17.05; C106 7.87 12.58 21.13; C107 7.89 11.08 21.37; O108 7.57 10.37 20.19; H109 8.61 12.86 20.38; H110 8.10 13.11 22.05; H111 6.89 12.90 20.78; H112 8.88 10.76 21.71; H113 7.16 10.80 22.13", "the path's end": "Si42 6.91 9.46 13.72; Si47 9.56 12.12 13.77; Si54 10.32 8.69 14.94; Si55 8.60 10.40 15.09; H79 5.85 9.98 16.31; Ti81 8.05 10.56 17.71; C82 8.83 7.25 19.47; C83 7.47 7.74 19.00; O84 7.58 8.90 18.23; H85 9.45 7.01 18.61; H86 9.33 8.01 20.06; H87 8.71 6.35 20.08; H88 6.97 6.98 18.40; H89 6.82 7.95 19.87; C90 4.35 11.83 18.43; C91 4.91 10.50 17.98; O92 5.93 10.71 16.95; H93 3.63 11.66 19.23; H94 3.84 12.34 17.61; H95 5.15 12.47 18.80; H96 5.37 9.96 18.81; H97 4.13 9.87 17.55; C98 11.75 9.67 19.00; C99 11.19 10.67 18.02; O100 9.79 10.68 18.03; H101 11.42 8.66 18.75; H102 11.42 9.90 20.02; H103 12.84 9.69 18.98; H104 11.56 11.68 18.24; H105 11.52 10.42 17.00; C106 8.29 14.29 18.32; C107 8.24 13.09 19.24; O108 7.52 12.04 18.63; H109 8.77 14.02 17.38; H110 8.86 15.11 18.78; H111 7.28 14.65 18.10; H112 9.25 12.74 19.48; H113 7.74 13.34 20.19"}, "notes_on_the_results": {"doubts": ["In the saddle the molecule comes within 2.6 Å of its periodic image, so the values are those of a crowded layer."]}, "run_times": ["search for the step's paths with the learned potential PET-MAD and D3(BJ) (113 atoms): 4,665 s on 16 vCPUs (AMD EPYC).", "first guesses at the step's saddles with the learned potential PET-MAD and D3(BJ) (113 atoms): 291 s on 16 vCPUs (Intel Xeon).", "searches for saddles and their ends with a learned potential, and not DFT, 3 runs (113 atoms): 33 to 117 s each on one shared H100.", "relaxations with a learned potential, and not DFT, 2 runs (104 to 113 atoms): 29 s each on one shared H100.", "checks of the proposed structures with the learned potential PET-MAD and D3(BJ), 2 runs (113 atoms): 39 to 380 s each on 8 vCPUs (AMD EPYC).", "search for the lowest product with the learned potential PET-MAD and D3(BJ) (113 atoms): 629 s on 16 vCPUs (AMD EPYC).", "single points of a molecule or a capped cluster in HSE06-D3(BJ), ωB97M-V, r²SCAN+rVV10, in a triple-zeta basis, in PySCF, 2 runs (9 to 14 atoms): 25 to 55 s each on 8 vCPUs (AMD EPYC).", "single points of a molecule or a capped cluster in HSE06-D3(BJ), ωB97M-V, r²SCAN+rVV10, in a triple-zeta basis, in PySCF, 5 runs (33 to 47 atoms): 246 to 757 s each on 16 vCPUs (AMD EPYC, Intel Xeon)."]}